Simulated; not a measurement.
{"fragment": "Al(C2H5)2Cl", "formula": "AlC4H10Cl", "face": "Ni₂Al₃(10-11)", "about": "Part of a network of reactions for the thermal atomic layer deposition of Ni2Al3 on itself. The slab was cut from the crystal at rev-vdW-DF2's lattice (a = 4.023, c = 4.895 Å), and is 8.5 Å thick, with its lowest 56% of atoms held and Al outermost. In rev-vdW-DF2 it had the lowest surface energy of 27 endings of 9 low-index faces that aren't polar, each in its smallest cell, at chemical potentials midway between those of the film's equilibria with its two neighbouring solids. In rev-vdW-DF2's tests of this slab with Cl, CO and an adatom, a finer k-mesh than the energies' moved an energy of adsorption by up to 0.01 eV (0.9%), a wider cell (where the site was the same) by 0.01 eV (0.9%), and more held layers by 0.04 eV (2.9%), where the percentages are of those energies' mean size.", "method": "Plane-wave PAW DFT. rev-vdW-DF2 made the structures and vibrations, from starts that learned potentials proposed, and r²SCAN+rVV10, optB88-vdW and RPBE are single points on those structures. optB88-vdW is close kin to rev-vdW-DF2, so their agreement shows little, and RPBE has no dispersion, so it binds large fragments too weakly. A star marks what is adsorbed. Each fragment is alone in its cell on a clean face, where a film that grows is crowded and rough. Energies are electronic, with no zero-point energy unless they say so. The slab is Al60Ni30, with its lowest 50 atoms held, in a cell of 1.21 nm² by 27.5 Å, with a dipole correction. Its k-mesh is 2×2 shifted for structures and 3×3 for energies, which are extrapolated from a Gaussian smearing of 0.2 eV. Each energy had a search for lower electronic states. rev-vdW-DF2's also tested for a magnet, and the other methods have spin only where it found one. Free molecules and solids were relaxed in rev-vdW-DF2 too, in cells and meshes of their own, and each method has one cutoff for them and the slab. Atoms count as bonded within 1.22 times the sum of their covalent radii plus 0.1 Å, and hollows of different stacking aren't told apart. Wavenumbers are with the slab held still, so by the reduced mass the stretch of a bond to one of its atoms is too low, by up to about half where that atom is much the lighter.", "search": "The learned potential PET-MAD relaxed 112 starts, which were made by docking it at random sites. It then tried 96 changes to the lowest. Another learned potential relaxed 144 more starts. DFT relaxed 5 of the proposed structures.", "known_errors": ["Against 9 binding energies of H, O and small molecules on Ru, Rh and Ir, derived from measurements, the mean absolute error was 0.33 eV (29% of the mean size) in rev-vdW-DF2, 0.49 (43%) in r²SCAN+rVV10, 0.33 (29%) in optB88-vdW and 0.29 (25%) in RPBE. In rev-vdW-DF2, all of them were too strong. RPBE's error is mostly that of NH₃ and two alkanes, which it binds too weakly or not at all. In rev-vdW-DF2, 7 differences between them of over 0.2 eV (0.61 on average) were 25% off, and 100% had the right sign. So rev-vdW-DF2 missed our pass mark (0.2 eV and 25%, with differences under 50% off and 85% right in sign). Trends between faces are barely tested. No measured case had a halogen, a precursor or a large ligand, or was on Mo or a compound.", "In all 26 whole reactions that were checked against tabulated enthalpies (of metal halides, carbonyls and RuO₄), all four methods put the way from the gaseous precursor to the film too far uphill, by a mean 1.6 to 1.9 eV a molecule (47% to 57% of the mean size). Their spread doesn't show this error, and how it's shared among the steps is unknown.", "A random 75 early fragments were searched again, about three times as hard and from another seed. In rev-vdW-DF2 that found a state over 0.1 eV lower (3% of a mean formation energy) in 6 of them, by at most 0.8 eV. The larger ones among them had had about 50 to 65 starts on PET-MAD, where later ones have 112."], "first_starts_that_became_something_else_on_PET-MAD": {"Al(C2H5)2* + Cl*": 1, "Al(C2H5)Cl* + C2H5*": 1}, "adsorption_energy_eV": {"reaction": "Al(C2H5)2Cl(g) → Al(C2H5)2Cl*", "rev-vdW-DF2": -1.84, "r²SCAN+rVV10": -1.91, "optB88-vdW": -1.96, "RPBE": -0.88, "range": "1.08 eV, 66% of their mean size (0.12 eV without RPBE)", "signs": "agree"}, "formation_energy_eV": {"reaction": "Al(solid) + 4 CH4(g) + HCl(g) → Al(C2H5)2Cl* + 3.5 H2(g)", "rev-vdW-DF2": -0.11, "r²SCAN+rVV10": 0.11, "optB88-vdW": -0.46, "RPBE": 1.26, "range": "1.72 eV, 355% of their mean size (0.57 eV without RPBE)", "signs": "differ"}, "desorption": {"about": "Whole, by detailed balance with an ideal gas, assuming that every collision sticks with no barrier, on 15 sites a nm². It may react sooner. The adsorbate's atoms vibrate harmonically on a rigid slab, with imaginary modes and those under 50 cm⁻¹ raised to that, which understates the entropy of what is loosely bound.", "°C": [200, 300, 400], "rev-vdW-DF2_zero_point_change_on_adsorbing_eV": -0.02, "free_energy_of_adsorption_at_10_Pa_eV": {"rev-vdW-DF2": [-0.54, -0.27, -0.01], "r²SCAN+rVV10": [-0.61, -0.34, -0.08], "optB88-vdW": [-0.66, -0.39, -0.13], "RPBE": [0.42, 0.68, 0.94]}, "log10_rate_constant_per_s": {"rev-vdW-DF2": [-1.9, 1.4, 3.7], "r²SCAN+rVV10": [-2.6, 0.8, 3.2], "optB88-vdW": [-3.1, 0.4, 2.8], "RPBE": [8.3, 9.8, 10.9], "range": [11.4, 9.4, 8.1], "range_without_RPBE": [1.2, 1.0, 0.9]}}, "in_rev-vdW-DF2": {"bonded": "Al to 1 Al; Cl to 1 Al", "bonds_to_the_slab_Å": {"Al1–Al(s)": [2.62], "Cl16–Al(s)": [2.34]}, "own_bonds_Å": {"Al1–C2": 1.99, "C2–C5": 1.53, "Al1–C9": 1.99, "C9–C12": 1.54, "Al1–Cl16": 2.42}, "bader_charge_e": -0.41, "bader_charges_e": {"Al1": 1.99, "C2": -0.62, "C5": 0.03, "C9": -0.64, "C12": 0.03, "Cl16": -0.88}, "work_function_eV": {"clean": 3.87, "with_it": 4.15}, "largest_move_of_a_slab_atom_Å": 0.33, "wavenumbers_cm-1": "41 43 48 66 77 79 95 110 115 173 201 203 217 231 263 308 510 568 584 617 879 895 918 928 974 996 1145 1161 1200 1214 1326 1351 1389 1390 1415 1430 1439 1445 2790 2870 2885 2898 2919 2924 2939 2940 2967 2974", "poses_and_their_eV_above_it_on_the_structures_mesh": [["Al to 1 Al; Cl to 1 Al", 0.0], ["Al to 1 Al; Cl to 1 Al", 0.03], ["Al to 1 Al; Cl to 1 Al", 0.09], ["Al to 2 Al; Cl to 1 Al", 0.15], ["Al to 2 Al; C to 1 Al; Cl to 1 Al", 0.15]], "structure_Å": "Al1 0.00 0.00 2.73; C2 0.84 -1.41 3.86; H3 0.27 -1.46 4.81; H4 1.85 -1.06 4.13; C5 0.92 -2.81 3.25; H6 1.51 -2.79 2.31; H7 1.43 -3.55 3.90; H8 -0.07 -3.22 3.01; C9 -0.16 1.83 3.50; H10 -0.70 1.73 4.46; H11 -0.80 2.48 2.88; C12 1.20 2.51 3.75; H13 1.76 2.63 2.80; H14 1.10 3.51 4.19; H15 1.84 1.91 4.42; Cl16 -2.30 -0.72 2.50; Al(s) 0.47 -0.29 0.16; Al(s) -2.39 -1.08 0.19"}, "run_times": ["a search for a fragment's poses with the learned potential PET-MAD (106 atoms): 940 s on 16 vCPUs (AMD EPYC).", "relaxations with a learned potential, and not DFT (106 atoms): 45 s on one shared H100.", "rev-vdW-DF2 relaxation of a slab, 6 runs (90 to 106 atoms): 31 to 437 s each on 16 vCPUs (AMD EPYC, Intel Xeon).", "rev-vdW-DF2 single point on a slab, with a search for lower electronic states, 3 runs (90 to 106 atoms): 22 to 671 s each on 16 vCPUs (AMD EPYC, Intel Xeon).", "r²SCAN+rVV10 single point on a slab, with a search for lower electronic states, 2 runs (90 to 106 atoms): 209 to 411 s each on 16 vCPUs (Intel Xeon).", "optB88-vdW single point on a slab, with a search for lower electronic states, 2 runs (90 to 106 atoms): 121 to 123 s each on 16 vCPUs (Intel Xeon).", "RPBE single point on a slab, with a search for lower electronic states, 2 runs (90 to 106 atoms): 49 to 205 s each on 16 vCPUs (AMD EPYC, Intel Xeon).", "rev-vdW-DF2 force constants of an adsorbate by finite differences in the DFT code, 3 runs (106 atoms): 546 to 1,166 s each on 16 vCPUs (AMD EPYC, Intel Xeon)."]}